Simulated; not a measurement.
{"formula": "NaCu3Te2", "space_group": "R-3m", "property": "Seebeck coefficient against doping and temperature", "of": {"carriers": "electrons"}, "method": {"name": "Boltzmann equation at a constant relaxation time, on r²SCAN's bands with spin–orbit coupling", "program": "The DFT code and BoltzTraP2 26.3.1", "known_error": "In our tests on 18 doped crystals with gaps under 1 eV in r²SCAN, it missed 76 measured coefficients by 24 μV/K in the median, and nine in ten by under 100."}, "notes": ["BoltzTraP2 interpolated the bands from 132 k-points that symmetry leaves distinct, and misses further points near the edges by about 1 meV.", "The undoped values hang on the gap, and the coefficient above all on the assumption that electrons and holes have the same relaxation time. At 300 K they hold only for a perfect crystal, since a real one's defects can outnumber so few carriers.", "Each mass is that of one parabolic band with as many electrons and the same conductivity or Seebeck coefficient. Those are of the electrons alone, and count the undoped crystal's own among them.", "The values without an axis are for grains of all orientations side by side.", "While one sign of carrier conducts, the coefficient depends on how the relaxation time changes with energy, and not on its length. The second set of values has scattering in proportion to the density of states, which in doped crystals missed measurements by more, nearly always falling short, and sometimes had the wrong sign.", "Doping only moves the Fermi level in the static crystal's bands, which is crude at 10²¹ per cm³. Phonon drag and polarons are left out, and whether the crystal can be so doped or so heated isn't calculated.", "The remaining notes are on the crystal's structure and ground state.", "r²SCAN puts Cu's and Ag's filled d levels too high, so such a compound's gap is typically 0.6 to 1.1 eV too narrow, and can close.", "With spin–orbit coupling a gap in r²SCAN is usually too narrow, so it needn't be nearer the real one than the gap without."], "caution": "Some of these results are doubtful; see the notes after them.", "structure": {"cell": {"a": 4.246, "c": 23.777}, "sites": [["Na", "3a", 0, 0, 0], ["Cu", "3b", 0, 0, 0.5], ["Cu", "6c", 0, 0, 0.1338], ["Te", "6c", 0, 0, 0.2458]], "relaxed_in": "r²SCAN", "starting_structure": "a calculated one from the Materials Project"}, "values": {"net_doping_per_cm3": [1e+18, 1e+19, 1e+20, 1e+21], "seebeck_coefficient_microvolt_per_K": {"300 K": [-215, -77, -76, null], "600 K": [-309, -164, -135, null], "900 K": [-242, -266, -194, null]}, "seebeck_coefficient_with_scattering_by_density_of_states_microvolt_per_K": {"300 K": [-158, -34, 70, null], "600 K": [-241, -80, 33, null], "900 K": [-226, -136, -4, null]}, "seebeck_coefficient_by_axis_microvolt_per_K": {"a": {"300 K": [-212, -73, -76, null], "600 K": [-296, -157, -134, null], "900 K": [-176, -252, -192, null]}, "c": {"300 K": [-222, -84, -76, null], "600 K": [-332, -176, -137, null], "900 K": [-366, -287, -196, null]}}, "conductivity_over_relaxation_time_1e18_per_ohm_m_s": {"300 K": [0.23, 1.9, 10, null], "600 K": [0.2, 1.6, 9.4, null], "900 K": [0.43, 1.3, 8.4, null]}, "conductivity_over_relaxation_time_by_axis_1e18_per_ohm_m_s": {"a": {"300 K": [0.22, 1.8, 8.6, null], "600 K": [0.19, 1.5, 8.0, null], "900 K": [0.43, 1.2, 7.3, null]}, "c": {"300 K": [0.23, 2.1, 13, null], "600 K": [0.22, 1.9, 12, null], "900 K": [0.45, 1.5, 11, null]}}, "undoped_seebeck_coefficient_microvolt_per_K": {"300 K": -342, "600 K": -237, "900 K": -204}, "undoped_seebeck_coefficient_with_scattering_by_density_of_states_microvolt_per_K": {"300 K": -666, "600 K": -349, "900 K": -239}, "undoped_seebeck_coefficient_by_axis_microvolt_per_K": {"a": {"300 K": -203, "600 K": -151, "900 K": -123}, "c": {"300 K": -742, "600 K": -437, "900 K": -376}}, "undoped_conductivity_over_relaxation_time_1e18_per_ohm_m_s": {"300 K": 0.00038, "600 K": 0.054, "900 K": 0.38}, "undoped_conductivity_over_relaxation_time_by_axis_1e18_per_ohm_m_s": {"a": {"300 K": 0.00042, "600 K": 0.057, "900 K": 0.38}, "c": {"300 K": 0.00029, "600 K": 0.049, "900 K": 0.37}}, "undoped_carriers_of_each_sign_per_cm3": {"300 K": 1200000000000000.0, "600 K": 2.3e+17, "900 K": 2.3e+18}, "fermi_level_above_the_conduction_band_bottom_eV": {"300 K": [0.01, 0.13, 0.35, null], "600 K": [-0.05, 0.1, 0.31, null], "900 K": [-0.08, 0.03, 0.25, null]}, "conductivity_mass_in_electron_masses": {"300 K": [0.12, 0.15, 0.28, null], "600 K": [0.15, 0.17, 0.3, null], "900 K": [0.21, 0.23, 0.33, null]}, "seebeck_mass_in_electron_masses": {"300 K": [0.11, 0.12, 0.57, null], "600 K": [0.13, 0.16, 0.57, null], "900 K": [0.25, 0.29, 0.66, null]}, "highest_power_factor_over_relaxation_time_1e10_W_per_m_K2_s": {"300 K": 11, "600 K": 36, "900 K": 67}, "doping_at_that_power_factor_per_cm3": {"300 K": 3e+20, "600 K": 7e+20, "900 K": 8e+20}, "seebeck_coefficient_at_that_power_factor_microvolt_per_K": {"300 K": -68, "600 K": -93, "900 K": -120}, "with_a_coefficient_of_at_least_100_microvolt_per_K": {"highest_power_factor_over_relaxation_time_1e10_W_per_m_K2_s": {"300 K": 1.2, "600 K": 36}, "doping_at_that_power_factor_per_cm3": {"300 K": 3e+18, "600 K": 5e+20}, "seebeck_coefficient_at_that_power_factor_microvolt_per_K": {"300 K": -130, "600 K": -101}}, "gap_of_these_bands_eV": 0.4}, "ground_state": {"method": "r²SCAN", "program": "dft", "energy_above_hull_meV_per_atom": 59, "magnetic_order": "none"}, "notes_on_the_results": {"notes": ["The undoped crystal's own electrons and holes change the coefficient by 10 μV/K or more up to 10¹⁸ per cm³ at 600 K and up to 10¹⁹ at 900 K, and the second set's often at heavier doping and lower temperature too. Those values hang on the gap, and on giving electrons and holes the same relaxation time. r²SCAN usually makes a gap too narrow. HSE06 gives these bands a gap of 0.79 eV.", "The bands have a gap of 0.40 eV, against a gap of 0.62 eV without spin–orbit coupling.", "Within 0.3 eV of their bottom, the conduction bands have minima at Γ (one valley).", "A null Seebeck coefficient at one doping is where the Fermi level would lie over 0.5 eV beyond the gap, which wasn't calculated.", "The highest power factor is sought among the dopings of 10¹⁷ to 10²¹ per cm³ that give the coefficient the carriers' own sign, and leave the Fermi level within 0.5 eV of the gap. At 900 K it is still rising at one of those limits. At 300 and 600 K its coefficient is under 100 μV/K in size, so the carriers' own conduction of heat would leave a poor thermoelectric.", "The remaining notes are on the crystal's structure and ground state.", "The crystal's relaxation began in space group R3m with 6 atoms in the primitive cell, and ended within 0.03 Å of the higher symmetry of space group R-3m.", "Another structure of this formula, one from Alexandria in space group C2/m, lies 24 meV per atom below the crystal."]}, "run_times": {"this_property": ["r²SCAN+SOC single point with band energies, 4 runs (6 atoms, 196 k-points): from 27 s (bands at 3 k-points) to 63 s (bands at 91 k-points) on 4 vCPUs (Intel Xeon), summing to 2.8 min.", "BoltzTraP2, band interpolation and Boltzmann transport (6 atoms, 7 bands, 132 irreducible k-points): 13 s on 4 vCPUs (Intel Xeon).", "BoltzTraP2, band interpolation and search for valleys (6 atoms, 7 bands, 132 irreducible k-points): 12 s on 4 vCPUs (Intel Xeon).", "Together these used 13 vCPU-minutes."]}}